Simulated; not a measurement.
{"formula": "NbS2Cl2", "space_group": "C2/m", "property": "an insulator's quasiparticle gap, as photoemission measures it", "method": {"name": "G₀W₀, starting from the crystal as relaxed in r²SCAN+rVV10", "program": "dft", "settings": {"start": "HSE06"}, "as_run": ["G₀W₀ from HSE06, by the DFT code, on the structure that r²SCAN+rVV10 relaxed in the DFT code, with the screening's full dependence on frequency and without spin–orbit coupling or phonons."], "by_quantity": ["band gap, least direct gap: G₀W₀ from HSE06"], "in_general": "One step of many-body perturbation theory corrects a starting functional's band edges for screened exchange and correlation. Excitons, phonons and spin–orbit coupling, which usually lower absorption edges, are left out. Started from r²SCAN it averaged 0.1 eV above 24 simple solids' measured gaps, and started from HSE06 0.3, scattering by 0.2. From r²SCAN, shallow filled d levels left gaps too narrow, by 1.4 eV in CuCl and 0.5 in ZnO, probably partly because our basis is incomplete. The DFT code calculates the quasiparticle levels. Our own scripts extrapolate them in plane waves and k-points, interpolate the corrections onto the crystal's denser bands, and for heavy atoms may estimate spin–orbit coupling from its effect in r²SCAN."}, "notes": ["G₀W₀ from HSE06, by the DFT code, on the structure that r²SCAN+rVV10 relaxed in the DFT code, with the screening's full dependence on frequency and without spin–orbit coupling or phonons."], "caution": "Some of these results are doubtful; see the notes after them.", "structure": {"cell": {"a": 6.258, "b": 11.107, "c": 6.666, "beta": 110.84}, "sites": [["Nb", "4g", 0, 0.129, 0], ["S", "4i", 0.1513, 0, 0.326], ["S", "4i", 0.3448, 0, 0.1413], ["Cl", "8j", 0.2235, 0.2075, 0.769]], "relaxed_in": "r²SCAN+rVV10", "starting_structure": "a measured one from the Crystallography Open Database"}, "values": {"band_gap_by_G₀W₀_from_HSE06_in_eV": 3.14, "least_direct_gap_by_G₀W₀_from_HSE06_in_eV": 3.14, "excess_of_the_least_direct_gap_over_the_band_gap_by_G₀W₀_from_HSE06_in_eV": 0}, "notes_on_the_results": {"notes": ["Band gap by G₀W₀: 3.14 eV, direct, at the zone-boundary point k = (0, 1, 0.5). Other k-points, in another valley or along a flat band, lie so near an edge in energy that whether the gap is direct is too close to tell. Taken at face value, the valence band is 0.05 eV lower at a point near k = (0.25, 0.75, 0.3) than at the zone-boundary point k = (0, 1, 0.5). Here k is in the reciprocal axes of the conventional cell.", "In HSE06, G₀W₀'s two edge states lie 2.40 eV apart. With bare exact exchange in place of HSE06's exchange and correlation they would lie 8.2 eV apart, so screening takes back 5.1 eV. The quasiparticles' weights Z are 0.79 at the top and 0.79 at the bottom.", "Convergence: 27 k-points, with the screening and the empty bands cut off at 100 eV, give an unconverged 3.00 eV. Extrapolating the mesh, from 12 and 27 points, changes that by +0.02 eV. Extrapolating the basis, by runs with harder PAW files and cutoffs of up to 260 eV on a coarser mesh, from r²SCAN, and by a remainder that is fitted to higher cutoffs in small cells, changes it by +0.12 eV. An edge lies between the mesh's points, where the correction is interpolated. The numerical error is about ±0.08 eV, mostly from the basis.", "Spin–orbit coupling changes r²SCAN's gap by under 0.02 eV."], "on_the_method": {"caveats": ["An edge lies between the mesh's points, where the correction is interpolated. The numerical error is about ±0.08 eV, mostly from the basis."], "uncertainty_of_the_calculation": {"band gap": "0.08 eV"}}}, "run_times": {"this_calculation": ["G₀W₀@HSE06 quasiparticle energies with their ground state (10 atoms, 12 k-points, 531 bands, 100 eV screening cutoff): 80 s on 4 vCPUs (AMD EPYC).", "G₀W₀@HSE06 quasiparticle energies with their ground state (10 atoms, 3×3×3 k-mesh, 531 bands, 100 eV screening cutoff): 20 s on 16 vCPUs (AMD EPYC).", "G₀W₀@r²SCAN quasiparticle energies with their ground state, 3 runs (10 atoms, 3 k-points): from 13 s (531 bands, 100 eV screening cutoff) to 36 s (1,081 bands, 165 eV screening cutoff) on 4 vCPUs (AMD EPYC), summing to 70 s.", "G₀W₀@r²SCAN quasiparticle energies with their ground state (10 atoms, 3 k-points, 2,100 bands, 260 eV screening cutoff): 15 s on 16 vCPUs (AMD EPYC).", "r²SCAN+rVV10 single point with band energies (10 atoms, 45 k-points, bands at 11 k-points): 8 s on 4 vCPUs (AMD EPYC).", "r²SCAN single point, 2 runs (10 atoms): 6 s (45 k-points) and 11 s (180 k-points) on 4 vCPUs (AMD EPYC).", "r²SCAN single point with band energies (10 atoms, 45 k-points, bands at 97 k-points): 5 s on 16 vCPUs (AMD EPYC).", "r²SCAN single point with band energies, 2 runs (10 atoms, 45 k-points): 13 s (bands at 22 k-points) and 15 s (bands at 28 k-points) on 4 vCPUs (AMD EPYC).", "r²SCAN+SOC single point with band energies (10 atoms, 45 k-points, with a search for the band edges over many further k-points): 8 s on 16 vCPUs (AMD EPYC).", "Together these used 26 vCPU-minutes."]}}